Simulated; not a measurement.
{"formula": "CaAgAu2Ga", "space_group": "I-4m2", "property": "optical response and colour of a metal", "method": {"name": "r²SCAN", "program": "dft", "known_error": "In our tests on 21 metals, its reflectance near 633 nm missed the measured one by 4 percentage points in the median, but by 19 to 28 in copper, TiN and AuAl₂, and in an earlier test by 38 in VN."}, "notes": ["The spectrum is that of independent particles, without local fields or spin–orbit coupling. The free electrons' damping isn't calculated, but taken as 0.1 eV. The transitions between bands are smeared by 0.1 eV, and their lifetimes, which would smooth peaks and dips, are left out.", "A reflectance is a flat surface's at normal incidence, and the colour is that of its mirror reflection in daylight. They and ε are means over polarisations. The film is free-standing and has that mean ε, and the sunlight is AM1.5G. The sphere is far smaller than the wavelength, and a value for a range is a mean over photon energy.", "r²SCAN puts the filled d bands of Ag and Au too high, so any transitions from them begin too low, in a true metal by some tenths of an eV.", "The lowest plasmon is taken as the first energy at which ε₁ rises through zero with an ε₂ under 2, or under 5 if that zero is sharp. The strongest peak of energy loss can lie far higher. Over 8 eV ε₁ often grazes zero, so the plasmon can be many eV wide, and another zero could have counted. Its energy hasn't been tested against measurement."], "values": {"unscreened_plasma_energy_of_free_electrons_eV": 5.61, "polarisation_of_plasmon_and_onset": "none, as they are those of the mean ε", "lowest_plasmon_eV": 9.9, "interband_onset_eV": null, "reflectance_percent": {"450 nm": 63, "550 nm": 72, "633 nm": 76, "650 nm": 76}, "permittivity_at_633_nm": {"ε1": -17, "ε2": 12}, "interband_ε2": {"0.5 eV": 93, "0.75 eV": 47, "1 eV": 28, "1.25 eV": 24, "1.5 eV": 24, "2 eV": 11, "3 eV": 4.9, "5 eV": 4.7}, "plasmonic_quality_−ε1/ε2_at_633_nm": 1.4, "colour_CIELAB": {"L*": 88, "a*": -2, "b*": 8, "C*": 8}, "sunlight_absorbed_by_an_opaque_piece_percent": 28, "daylight_through_a_10_nm_film_percent": 36, "width_of_hyperbolic_range_eV": 0.0, "absorption_of_a_small_sphere_in_water_um2_per_um3": {"400 to 700 nm": 31, "700 to 1350 nm": 4.3}, "mean_interband_ε2_from_800_to_2500_nm": 38}, "structure": {"cell": {"a": 4.031, "c": 12.863}, "sites": [["Ca", "2a", 0, 0, 0], ["Ag", "2c", 0, 0.5, 0.25], ["Au", "4e", 0, 0, 0.3948], ["Ga", "2d", 0, 0.5, 0.75]], "relaxed_in": "r²SCAN", "starting_structure": "a calculated one from the Alexandria database"}, "ground_state": {"method": "r²SCAN", "program": "dft", "energy_above_hull_meV_per_atom": 79, "magnetic_order": "none"}, "notes_on_the_results": {"notes": ["The free electrons' plasma energy is 5.61 eV (5.6 across c and 5.7 along c). The mean ε₁ first rises through zero at 8.05 eV, but with an ε₂ of 2.3 that is too damped to count as a plasmon. With such a loss a zero counts only if its width is under a fifth of its energy, and this one's width is 3.34 eV. The lowest zero that is sharp, or has little loss, is the plasmon at 9.90 eV.", "Up to 8 eV, the mean ε₂ of the transitions between bands has local peaks of 104 at 0.4 eV and 5.9 at 4.1 eV. It is already over 1 at 0.3 eV, the lowest energy that is looked at, so no onset is given. A clear window, in which it stays under 1 just above the plasmon, is looked for only where the plasmon lies under 5 eV.", "At 633 nm, by axis, ε is −14 + 12i across c and −23 + 13i along c. Depending on the polarisation, it reflects 73% across c and 83% along c, a contrast of 10 points.", "The absorption of a small sphere of it in water has no strong, clear peak between 0.5 and 5 eV, but rises to 91 μm² per μm³ by 5 eV. The sphere's plasmon needs ε₁ near −3.5 and a small ε₂."]}, "run_times": {"this_property": ["r²SCAN single point with independent-particle optics (5 atoms, 576 k-points, 78 bands, k·p interpolation between the k-points): 60 s on 4 vCPUs (AMD EPYC)."]}}